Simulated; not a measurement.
{"formula": "LaIn2Sb", "space_group": "P4/mmm", "property": "Mössbauer parameters", "of": {"nucleus": "121Sb"}, "method": {"name": "r²SCAN+rVV10", "program": "dft", "known_error": "In our tests its isomer shifts missed 16 measured ones by 0.5 mm/s on average, and its quadrupole couplings missed 83 measured ones of various elements, three of them Sb's, by 10% in the median."}, "notes": ["The parameters are for atoms at rest. Velocities are for the γ ray of 37.13 keV. The coupling is eQVzz, for the ground level's tabulated quadrupole moment Q of −543 mb (Stone, IAEA, INDC(NDS)-0833, 2021).", "The isomer shift is against InSb, from the density at the nucleus by a straight line that is fitted to the measured shifts of 16 sites. In our tests that line put InSb itself at +0.47 mm/s, and not at zero. How well it ranks similar crystals hasn't been tested.", "Spin–orbit coupling is left out, which can move the gradients at and beside In and Sb. In our tests it moved some heavy elements' by next to nothing, and Bi's in Bi₂Se₃ by over half."], "structure": {"cell": {"a": 4.688, "c": 4.95}, "sites": [["La", "1a", 0, 0, 0], ["In", "2e", 0, 0.5, 0.5], ["Sb", "1c", 0.5, 0.5, 0]], "relaxed_in": "r²SCAN+rVV10", "starting_structure": "a calculated one from the Alexandria database"}, "values": {"sites": {"Sb": {"isomer_shift_mm_per_s": -0.92, "quadrupole_coupling_mm_per_s": -9.99, "Vzz_1e21_V_per_m2": 22.8, "asymmetry": 0, "Vzz_axis": "along c"}}}, "ground_state": {"method": "r²SCAN+rVV10", "program": "dft", "energy_above_hull_meV_per_atom": 70, "magnetic_order": "none"}, "notes_on_the_results": {"notes": ["By Löwdin's projections, Sb's valence shell holds 1.57 s and 3.32 p electrons, of which the p orbital along the axis of Vzz holds 0.99 electrons, and the two across it 1.17 each on average. These counts move charge from anions to cations, so they compare only between sites with like neighbours, and to about 0.03 electron. In our tests an imbalance of under 0.2 electron followed the gradient poorly. In a few test crystals an s electron was worth about −19 mm/s of shift, and a p electron +1."]}, "run_times": {"this_property": ["r²SCAN+rVV10 single point with electric field gradients, 2 runs (4 atoms): 9 s (3,564 k-points) and 19 s (9,248 k-points) on 16 vCPUs (AMD EPYC).", "r²SCAN+rVV10 single point (4 atoms, 1,936 k-points): 19 s on 4 vCPUs (AMD EPYC).", "Together these used 8.7 vCPU-minutes."]}}